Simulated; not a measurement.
{"formula": "Rb2PbZn2Se4", "space_group": "C2/m", "property": "band gap", "method": {"name": "HSE06, without phonons or spin–orbit coupling, but for the values that name the coupling", "program": "dft", "known_error": "In our tests on 56 compounds of Tl, Pb or Bi, HSE06 without spin–orbit coupling missed the measured gap by 0.5 eV on average, and was usually too wide."}, "notes": ["HSE06's band edges were sought on its k-mesh, at points where the ground state's bands lie at or near their edges, and where its own levels pointed to a narrower gap. So a place that symmetry doesn't fix is usually taken from those bands, and is only rough.", "The change that spin–orbit coupling makes to the gap is from HSE06 made self-consistent with it.", "In our tests on 16 gaps under 4 eV, HSE06 with the coupling was 0.2 eV narrower than measured on average, and it can be 1 eV narrower in an ionic crystal.", "Coordinates of k are in the reciprocal axes of the conventional cell."], "structure": {"cell": {"a": 16.161, "b": 4.181, "c": 8.104, "beta": 110.42}, "sites": [["Rb", "4i", 0.1279, 0, 0.5371], ["Pb", "2a", 0, 0, 0], ["Zn", "4i", 0.3276, 0, 0.0257], ["Se", "4i", 0.2079, 0, 0.1661], ["Se", "4i", 0.4714, 0, 0.2465]], "relaxed_in": "r²SCAN+rVV10", "starting_structure": "a calculated one from the Alexandria database"}, "values": {"band_gap_eV": 2.05, "gap_type": "indirect", "valence_top_at": "near k = (0.86, 0.18, −0.54)", "conduction_bottom_at": "zone-boundary point k = (0, 0, 0.5)", "least_direct_gap_eV": 2.24, "least_direct_gap_at": "near k = (0.01, 0.11, −0.47)", "band_gap_with_spin_orbit_eV": 1.82, "least_direct_gap_with_spin_orbit_eV": 2.02}, "ground_state": {"method": "r²SCAN+rVV10", "program": "dft", "energy_above_hull_meV_per_atom": 20, "band_gap_eV": 1.67, "band_gap_with_spin_orbit_eV": 1.46, "magnetic_order": "none"}, "run_times": {"this_property": ["HSE06 single point with band energies, 2 runs (9 atoms): 11 s (36 k-points, bands at 5 k-points) and 19 s (16 k-points, bands at 4 k-points) on 16 vCPUs.", "HSE06+SOC single point with band energies (9 atoms, 16 k-points, bands at 4 k-points): 47 s on 16 vCPUs (AMD EPYC).", "Together these used 21 vCPU-minutes."]}}